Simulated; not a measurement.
{"formula": "CaLaMo2O8", "space_group": "I-4", "property": "altermagnetism and spin splitting", "method": {"name": "r²SCAN+U (U = 2.7 eV on Mo)", "program": "dft", "known_error": "Its classing of a given order agreed with a second analysis for all 137 antiferromagnets in our tests, so it is as sure as the calculated order and structure."}, "notes": ["These values belong to the calculated collinear order, which may well not be the real one, and another order would have others.", "The remaining notes are on the crystal's structure and ground state.", "The gap in r²SCAN+U may be too narrow, but a U on Mo or W can also open a gap in a crystal that is really a metal.", "r²SCAN+U can choose the wrong magnetic order, or give one to a crystal that really has none.", "A U can give moments to a compound with one d electron that really has none, as it does the metal SrVO₃, and VO₂, whose ions really pair."], "values": {"is_altermagnet": false, "largest_spin_moment_within_a_sphere_μB": 0.46}, "structure": {"cell": {"a": 5.324, "c": 11.545}, "sites": [["Ca", "2a", 0, 0, 0], ["La", "2c", 0, 0.5, 0.25], ["Mo", "2b", 0, 0, 0.5], ["Mo", "2d", 0, 0.5, 0.75], ["O", "8g", 0.159, 0.2338, 0.4182], ["O", "8g", 0.1558, 0.7547, 0.8316]], "relaxed_in": "r²SCAN+U (U = 2.7 eV on Mo)", "starting_structure": "a calculated one from the Alexandria database"}, "ground_state": {"method": "r²SCAN+U", "program": "dft", "energy_above_hull_meV_per_atom": 30, "magnetic_order": "antiferromagnetic"}, "notes_on_the_results": {"notes": ["In the calculated order, spins are opposed in half of the Mo2–Mo2 pairs at 5.32 Å and in half at 6.89 Å. An element's sites are numbered as they come in the structure. The real crystal's pattern can be another.", "It isn't an altermagnet, since a translation takes one spin's atoms to the other's, which makes the two spins' bands the same at every k-point. None of the orders that were searched is one."]}}